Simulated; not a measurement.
{"formula": "CuAlSe2", "space_group": "I-42d", "property": "core-level binding energy in X-ray photoemission", "of": {"line": "Al 2p3/2"}, "method": {"name": "HSE06 without the valence electrons' spin–orbit coupling, with a core electron taken out of one atom in a supercell of 64 atoms, and the valence electrons relaxed (ΔSCF)", "program": "dft", "known_error": "In our tests without moments, this calculation in HSE06 missed 25 measured lines of B to Ti by 0.45 eV on average, mostly on the low side."}, "notes": ["The hole leaves the supercell charged. The DFT code adds 0.27 eV for its periodic images, with the electrons' permittivity of 6.9 to 7.0 that it gives in r²SCAN.", "Counted from the valence band's top, an energy tells as much of that top as of the atom's charge, and a spectrum that is counted from the Fermi level would lie higher.", "The energies are the calculation's own, with no measured line to set their scale. In the supercell, the DFT code's search for a lower state of the electrons was off. Satellites, vibrations and surfaces are left out.", "The remaining notes are on the crystal's structure and ground state.", "r²SCAN puts Cu's and Ag's filled d levels too high, so such a compound's gap is typically 0.6 to 1.1 eV too narrow, and can close."], "structure": {"cell": {"a": 5.595, "c": 11.049}, "sites": [["Cu", "4a", 0, 0, 0], ["Al", "4b", 0, 0, 0.5], ["Se", "8d", 0.2526, 0.25, 0.125]], "relaxed_in": "r²SCAN", "starting_structure": "a measured one from the Crystallography Open Database"}, "values": {"binding_energy_from_the_valence_band_top_eV": 73.56, "counted_from": "the valence band's top"}, "ground_state": {"method": "r²SCAN", "program": "dft", "energy_above_hull_meV_per_atom": 0, "magnetic_order": "none"}, "notes_on_the_results": {"notes": ["The same calculation in plain r²SCAN gives 75.65 eV. Part of that difference is the core's own, and alike in all of the element's crystals."]}, "run_times": {"this_property": ["HSE06 single point (8 atoms, 72 k-points): 26 s on 16 vCPUs (AMD EPYC).", "r²SCAN DFPT permittivity and Born charges with their ground state (8 atoms, 147 k-points, 147-point k-mesh for the density and further k-points of its own for the field's response): 31 s on 16 vCPUs (Intel Xeon).", "pydefect, image-charge correction: 2 s on 4 vCPUs (AMD EPYC).", "HSE06 ΔSCF core-level binding energy from a ground state and a spin-polarised core-hole run (64 atoms, 9 k-points): 42 min on 32 vCPUs (AMD EPYC).", "r²SCAN single point (8 atoms, 72 k-points): 7 s on 4 vCPUs (AMD EPYC).", "r²SCAN ΔSCF core-level binding energy from a ground state and a spin-polarised core-hole run (64 atoms, 9 k-points): 2.6 min on 16 vCPUs (AMD EPYC).", "Together these used 23 vCPU-hours."]}}